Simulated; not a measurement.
{"formula": "Hf2ZrPd4Sb4", "space_group": "I-42m", "property": "band gap", "method": {"name": "HSE06, without phonons or spin–orbit coupling, but for the values that name the coupling", "program": "dft", "known_error": "In our tests on nine compounds of Pd, Pt or Ir without moments, none an oxide, fluoride or chloride, HSE06 missed the measured gap by 0.3 eV on average, either way."}, "notes": ["The change that spin–orbit coupling makes to the gap is from HSE06 made self-consistent with it.", "Coordinates of k are in the reciprocal axes of the conventional cell."], "structure": {"cell": {"a": 6.336, "c": 12.452}, "sites": [["Hf", "4d", 0, 0.5, 0.25], ["Zr", "2a", 0, 0, 0], ["Pd", "8i", 0.2407, 0.2407, 0.13], ["Sb", "4c", 0, 0.5, 0], ["Sb", "4e", 0, 0, 0.2606]], "relaxed_in": "r²SCAN", "starting_structure": "a calculated one from the Open Quantum Materials Database"}, "values": {"band_gap_eV": 0.94, "gap_type": "indirect", "valence_top_at": "Γ", "conduction_bottom_at": "zone-boundary point k = (0, 0, 1)", "least_direct_gap_eV": 1.25, "least_direct_gap_at": "Γ", "band_gap_with_spin_orbit_eV": 0.92, "least_direct_gap_with_spin_orbit_eV": 1.22}, "ground_state": {"method": "r²SCAN", "program": "dft", "energy_above_hull_meV_per_atom": 0, "band_gap_eV": 0.82, "band_gap_with_spin_orbit_eV": 0.81, "magnetic_order": "none"}, "run_times": {"this_property": ["HSE06 single point with band energies (11 atoms, 75 k-points, bands at 7 k-points): 1.7 min on 16 vCPUs (AMD EPYC).", "HSE06 single point (11 atoms, 16 k-points): 14 s on 16 vCPUs (AMD EPYC).", "HSE06+SOC single point (11 atoms, 16 k-points): 90 s on 16 vCPUs (AMD EPYC).", "Together these used 55 vCPU-minutes."]}}